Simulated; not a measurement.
{"formula": "Cs3NaAg2P2", "space_group": "Pm", "property": "spin–orbit splittings at the band edges", "method": {"name": "r²SCAN with spin–orbit coupling", "program": "dft", "known_error": "In our tests on 11 semiconductors with no atom heavier than tellurium, r²SCAN's split-off energies were typically 5% under the measured ones (in Carrier and Wei, arXiv:cond-mat/0403409), while its gaps are usually too narrow, and its spin splittings have had only one test against measurement (Sakano et al., arXiv:1205.3005)."}, "notes": ["The bands, and so the gap, were made self-consistent with spin–orbit coupling, with no atom moved.", "Coordinates of k are in the reciprocal axes of the conventional cell.", "The remaining notes are on the crystal's structure and ground state.", "The gap in r²SCAN+rVV10 is typically 20 to 30% too narrow, by our tests."], "values": {"r²SCAN_gap_without_the_coupling_eV": 1.16, "r²SCAN_gap_with_the_coupling_eV": 1.15, "valence_top_at": "near k = (0, 0.12, 0)", "conduction_bottom_at": "Γ", "valence_spin_splitting_meV": 18, "conduction_spin_splitting_meV": 0, "conduction_spin_splitting_coefficient_α_eV_Å": 0.1}, "structure": {"cell": {"a": 6.539, "b": 5.967, "c": 6.761, "beta": 103.32}, "sites": [["Cs", "1a", 0, 0, 0], ["Cs", "1a", 0.3371, 0, 0.646], ["Cs", "1b", 0.6206, 0.5, 0.9242], ["Na", "1b", 0.3452, 0.5, 0.3338], ["Ag", "2c", 0.7935, 0.2456, 0.4381], ["P", "1a", 0.5398, 0, 0.2143], ["P", "1b", 0.056, 0.5, 0.6267]], "relaxed_in": "r²SCAN+rVV10", "starting_structure": "a calculated one from the Open Quantum Materials Database"}, "ground_state": {"method": "r²SCAN+rVV10", "program": "dft", "energy_above_hull_meV_per_atom": 54, "magnetic_order": "none"}, "notes_on_the_results": {"notes": ["Without the coupling, neither edge is a threefold level that lies clear of the other bands, so no split-off energy is given.", "Spins at the valence edge: the band's two branches lie 18 meV apart. The edge lies 0.132 Å⁻¹ from Γ, where time reversal makes them meet, and 67 meV higher than the band there. That is more than the splitting, so the edge has been moved by something else, and no linear coefficient describes it. Close to Γ the band's branches part by 2αk, with α of 0.23 eV Å along [0 1 0], 0.10 roughly along [1 0 1], and next to nothing at right angles to both, which doesn't count as the edge's.", "Spins at the conduction edge: the band's two branches lie within 1 meV of each other. Near Γ they part by 2αk, with a linear coefficient α of 0.10 eV Å along [0 1 0], 0.06 roughly along [1 0 0], and next to nothing at right angles to both. The spins mix Rashba's pattern with Dresselhaus's. Their component along any one axis makes up at most 75% of their squared length, with each direction of k weighted by its splitting squared. Rashba's pattern makes up 22% of the spins' squared length, with the same weights."]}, "run_times": {"this_property": ["r²SCAN single point, 2 runs (8 atoms): 11 s (36 k-points) and 29 s (160 k-points) on 4 vCPUs (Intel Xeon).", "r²SCAN single point with band energies, 3 runs (8 atoms, 36 k-points): from 12 s (bands at 9 k-points) to 18 s (bands at 24 k-points) on 4 vCPUs (Intel Xeon), summing to 46 s.", "r²SCAN+SOC single point with band energies (8 atoms, 36 k-points, with a search for the band edges over many further k-points): 25 s on 16 vCPUs (AMD EPYC).", "Together these used 12 vCPU-minutes."]}}